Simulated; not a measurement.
{"formula": "HfAu3", "space_group": "Pmmn", "property": "relaxed structure and ground state", "method": {"name": "r²SCAN", "program": "dft", "spin_orbit_shift_from": {"band gap": "r²SCAN+SOC", "formation energy": "r²SCAN+SOC"}, "in_general": "The crystal is relaxed with density functional theory in a plane-wave PAW code, using r²SCAN, a meta-GGA functional, with spin. DFT starts from a learned potential's guess (PET-MAD or PET-OMat) where that lies near the starting structure, and from the starting structure too where the guess goes far. A few collinear magnetic orders are tried wherever a moment survives, and the relaxation keeps the starting symmetry unless such an order lowers it. All this is at 0 K, for perfectly ordered crystals, without zero-point energy, spin–orbit coupling, a Hubbard U or long-range dispersion forces.", "caveats": ["In tests, the formation energies of hafnium's oxides and nitrides differed by up to 0.07 eV per atom between programs that used the same functional."]}, "structure": {"origin_choice": 2, "cell": {"a": 4.825, "b": 6.06, "c": 4.915}, "sites": [["Hf", "2a", 0.25, 0.25, 0.1605], ["Au", "2b", 0.25, 0.75, 0.1558], ["Au", "4e", 0.25, 0.5021, 0.6633]], "relaxed_in": "r²SCAN", "starting_structure": "a calculated one from the Materials Project", "before_relaxation": {"space_group": "Pmmn", "origin_choice": 2, "cell": {"a": 4.835, "b": 6.029, "c": 4.912}, "sites": [["Hf", "2a", 0.25, 0.25, 0.1597], ["Au", "2b", 0.25, 0.75, 0.1541], ["Au", "4e", 0.25, 0.5019, 0.6632]]}}, "values": {"volume_Å3_per_atom": 17.96, "density_g_per_cm3": 17.78, "formation_energy_eV_per_atom": -0.506, "cohesive_energy_eV_per_atom": 4.66, "band_gap_eV": 0.0, "formation_energy_with_spin_orbit_eV_per_atom": -0.533, "band_gap_with_spin_orbit_eV": 0.0, "magnetic_order": "none"}, "notes_on_the_results": {"notes": ["Relaxed HfAu₃: space group Pmmn, 8 atoms in the primitive cell, 17.96 Å³ per atom, 17.78 g/cm³", "Neighbours: Hf has 12 Au at 2.87 to 3.03 Å [anticuboctahedron]. Au1 has 8 Au (2 at 2.85, 2 at 2.91 and 4 at 2.99 Å) and 4 Hf (2 at 2.87 and 2 at 3.03 Å) [anticuboctahedron]. Au2 has 8 Au at 2.85 to 3.06 Å and 4 Hf (1 at 2.88, 1 at 2.91 and 2 at 2.97 Å) [anticuboctahedron].", "Formation energy: −0.506 eV per atom, from hcp Hf (space group P6_3/mmc) and fcc Au (space group Fm-3m).", "Magnetism: no moments. No lower state came from starting with parallel or opposed spins.", "Band gap (r²SCAN): none, so it is a metal. The density of states at the Fermi level, averaged over about 0.1 eV, is 0.41 per eV per atom.", "In r²SCAN it is a metal with spin–orbit coupling and without it. The coupling lowers the density of states at the Fermi level by 0.01 per eV per atom, to 0.40.", "In r²SCAN the coupling lowers the formation energy by 0.027 eV per atom, to −0.533."]}, "run_times": {"this_calculation": ["r²SCAN single point, 10 runs (8 atoms): from 9 s (200 k-points, light settings) to 23 s (200 k-points, spin-polarised, light settings) on 4 vCPUs (AMD EPYC), summing to 2.4 min.", "r²SCAN single point, 4 runs (16 atoms, spin-polarised, light settings): from 13 s (108 k-points) to 17 s (120 k-points) on 16 vCPUs (AMD EPYC), summing to 62 s.", "r²SCAN relaxation (8 atoms, 240 k-points, 5 steps): 11 s on 16 vCPUs (AMD EPYC).", "r²SCAN single point with band energies (8 atoms, 300 k-points, bands at 264 k-points): 12 s on 16 vCPUs (AMD EPYC).", "r²SCAN single point with density of states (8 atoms, 180 k-points, 1,440-point k-mesh for the density of states): 12 s on 16 vCPUs (AMD EPYC).", "r²SCAN+SOC single point with density of states (8 atoms, 180 k-points, 1,440-point k-mesh for the density of states): 33 s on 16 vCPUs (AMD EPYC).", "Together these used 44 vCPU-minutes."]}}